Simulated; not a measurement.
{"formula": "AlVTe2O8", "space_group": "P2_1/c", "property": "the gap and the moments in HISS, a hybrid with two range separations", "method": {"name": "a middle-range hybrid, starting from the crystal as relaxed in r²SCAN+rVV10", "program": "dft", "run_in": "HISS", "in_general": "HISS has exact exchange only at middle range (Lucero et al., 2012). Spin–orbit coupling and zero-point motion are left out. Allowing for those, in our tests it usually beat HSE06 in main-group semiconductors above 1.5 eV (tetrahedral ones mostly within 0.3), copper and silver halides, and wide-gap ionic crystals, though there it stays too narrow. Narrower gaps were too wide, and transition-metal oxides' by up to 3 eV. The DFT code gives the levels and the moments, and our own scripts find the band edges among them.", "caveats": ["The authors of HISS fitted its three parameters partly to the band gaps of a small set of solids, and this crystal may have been among them."]}, "notes": ["The DFT code calculated the crystal as relaxed in r²SCAN+rVV10, with no atom moved, in HISS, which has exact exchange only at middle range, on PBE: at most 36%, where two electrons are 0.8 Å apart, and none where they meet or are far apart."], "values": {"band_gap_by_HISS_in_eV": 4.46, "excess_of_the_least_direct_gap_over_the_band_gap_by_HISS_in_eV": 0}, "structure": {"cell": {"a": 7.846, "b": 4.8, "c": 17.574, "beta": 113.23}, "sites": [["Al", "4e", 0.011, 0.2498, 0.1758], ["V", "4e", 0.2766, 0.2272, 0.4288], ["Te", "4e", 0.205, 0.6723, 0.0675], ["Te", "4e", 0.3339, 0.7373, 0.7796], ["O", "4e", 0.0332, 0.0798, 0.5796], ["O", "4e", 0.0989, 0.0449, 0.9008], ["O", "4e", 0.0991, 0.5689, 0.2501], ["O", "4e", 0.2226, 0.5675, 0.8624], ["O", "4e", 0.2342, 0.0769, 0.2148], ["O", "4e", 0.3335, 0.1094, 0.5336], ["O", "4e", 0.3738, 0.6116, 0.1795], ["O", "4e", 0.4522, 0.1234, 0.9196]], "relaxed_in": "r²SCAN+rVV10", "starting_structure": "a measured one from the Crystallography Open Database"}, "notes_on_the_results": {"notes": ["Band gap (HISS): 4.46 eV, direct, at the zone-boundary point k = (0.5, 0, 0). The valence bands are as high at a point near k = (0.47, 0, −0.58), to within 0.01 eV. r²SCAN+rVV10's own gap is 2.94 eV, from a point near k = (0, 0.29, 0) to the zone-boundary point k = (0.5, 0, −0.5), and its least direct gap is 2.95 eV. Here k is in the reciprocal axes of the conventional cell."]}, "run_times": {"this_calculation": ["HISS single point with band energies (48 atoms, 18 k-points, bands at 9 k-points): 6.8 min on 32 vCPUs (AMD EPYC)."]}}